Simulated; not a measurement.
{"formula": "Na2ZnP2O7", "space_group": "P4_2/mnm", "property": "band gap under pressure", "method": {"name": "r²SCAN, from cells of slightly less and more volume with the shape and atoms relaxed, at 0 K", "program": "dft", "known_error": "In our tests of r²SCAN on nine mostly stiff crystals without moments, the gap's dE/d ln V was on average 1.0 eV from the measured one and its dE/dP 7 meV per GPa, though a soft crystal's error per GPa can be many times that."}, "notes": ["The remaining notes are on the crystal's structure and ground state.", "A real form can lie above another if it is made at high pressure or temperature. DFT can also misrank two forms, as r²SCAN puts rutile above anatase, and hcp Co above bcc.", "The gap in r²SCAN is typically 20 to 30% too narrow, by our tests."], "caution": "Some of these results are doubtful; see the notes after them.", "values": {"gap_slope_with_pressure_meV_per_GPa": 53.2, "gap_slope_with_log_volume_eV": -3.08, "least_direct_gap_slope_with_log_volume_eV": -3.08, "hydrostatic_bulk_modulus_GPa": 57.9}, "structure": {"cell": {"a": 7.717, "c": 10.242}, "sites": [["Na", "4f", 0.1442, 0.1442, 0], ["Na", "4g", 0.3066, 0.6934, 0], ["Zn", "4d", 0, 0.5, 0.25], ["P", "8j", 0.3612, 0.3612, 0.2096], ["O", "4e", 0, 0, 0.3476], ["O", "8j", 0.3633, 0.3633, 0.3561], ["O", "16k", 0.0808, 0.692, 0.3547]], "relaxed_in": "r²SCAN", "starting_structure": "a calculated one from the Materials Project"}, "ground_state": {"method": "r²SCAN", "program": "dft", "energy_above_hull_meV_per_atom": 9, "band_gap_eV": 4.86, "magnetic_order": "none"}, "notes_on_the_results": {"notes": ["With 2% less and more volume (steps of 0.02 in ln V), and the shape and atoms relaxed, the pressure changes by +1.22 and −1.09 GPa, which is a bulk modulus of 57.9 GPa. Each 1% of volume changes a by 0.27% and c by 0.47%.", "The r²SCAN gap changes by +60 meV when squeezed and by −63 meV when stretched, so dE/d ln V is −3.08 eV and dE/dP is 53.2 meV per GPa.", "The gap stays direct, so the least direct gap has nearly the same slope.", "A small strain leads to a lower energy, so the structure may be unstable, and these results are for it with its symmetry kept.", "The remaining notes are on the crystal's structure and ground state.", "The crystal lies 9 meV per atom above another structure of this formula, one from the Materials Project in space group P2_1/c."]}, "run_times": {"this_property": ["r²SCAN relaxation in a fixed cell, 7 runs (48 atoms, 64 k-points): from 11 s (2 steps) to 94 s (6 steps) on 16 vCPUs, summing to 6.3 min.", "r²SCAN single point with band energies, 3 runs (48 atoms, 3×3×3 k-mesh, bands at 21 k-points): 9 to 24 s each on 16 vCPUs, summing to 50 s.", "Together these used 1.9 vCPU-hours."]}}